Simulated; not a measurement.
{"series": "Ions by the loss of NMe2 from Hf(NMe2)ₙ(OH), in the gas", "what_changes": "the number of NMe2 ligands, n", "about": "These values are gathered from the members' own records, and the series may have further members that aren't given here. A pair of members is compared in the methods that have both. The methods disagree on it if two put it in opposite orders, each by more than any stated margin, and it's otherwise too close to tell if one is within that margin. Signs are counted likewise. A percentage is null where the mean size is within the margin. Agreement between methods doesn't show that they're right.", "quantities": [{"quantity": "the threshold at 0 K of dissociative attachment, with the electron on what is lost, in eV", "methods_and_checks": ["A threshold is the least energy that an electron has to bring for the parts at rest, with no barrier or resonance calculated, and a negative one means that the step gives out energy. Single points in PySCF, in a triple-zeta basis with diffuse functions (quadruple zeta for CCSD(T)), on ωB97X-D3(BJ) structures, with a shared spin–orbit shift and, unless the value is vertical, zero-point energy. A member may never have been made. Each ion has the lowest form that any start reached. Other isomers weren't searched for, and may lie lower. Thresholds of attachment aren't checked against measurements."], "members": [{"member": "e⁻ + Hf(NMe2)(OH) → Hf(OH) + NMe2⁻", "ωB97M-V": 3.38, "PBE0-D3(BJ)": 3.41, "r²SCAN-D4": 3.23, "B2GP-PLYP-D3(BJ)": 3.58, "CCSD(T)": 3.47}, {"member": "e⁻ + Hf(NMe2)2(OH) → Hf(NMe2)(OH) + NMe2⁻", "ωB97M-V": 3.16, "PBE0-D3(BJ)": 3.37, "r²SCAN-D4": 3.6, "B2GP-PLYP-D3(BJ)": 3.31}, {"member": "e⁻ + Hf(NMe2)3(OH) → Hf(NMe2)2(OH) + NMe2⁻", "ωB97M-V": 3.65, "PBE0-D3(BJ)": 3.51, "r²SCAN-D4": 3.42, "B2GP-PLYP-D3(BJ)": 3.71}], "agreement": {"margin": 0.05, "all methods": {"on_each_member's_sign": {"agree": 3, "disagree": 0}, "on_each_pair's_order": {"agree": 1, "disagree": 2}}, "PBE0-D3(BJ) against ωB97M-V": {"on_each_member's_sign": {"agree": 3, "disagree": 0}, "on_each_pair's_order": {"agree": 2, "disagree": 0, "too_close_to_tell": 1}, "mean_difference": 0.0333, "mean_absolute_difference_as_percent_of_the_mean_size": 3.7, "mean_absolute_difference_in_changes_between_members_as_percent_of_their_mean_size": 71.4}, "r²SCAN-D4 against ωB97M-V": {"on_each_member's_sign": {"agree": 3, "disagree": 0}, "on_each_pair's_order": {"agree": 1, "disagree": 2}, "mean_difference": 0.02, "mean_absolute_difference_as_percent_of_the_mean_size": 8.0, "mean_absolute_difference_in_changes_between_members_as_percent_of_their_mean_size": 136.7}, "B2GP-PLYP-D3(BJ) against ωB97M-V": {"on_each_member's_sign": {"agree": 3, "disagree": 0}, "on_each_pair's_order": {"agree": 3, "disagree": 0}, "mean_difference": 0.137, "mean_absolute_difference_as_percent_of_the_mean_size": 4.0, "mean_absolute_difference_in_changes_between_members_as_percent_of_their_mean_size": 28.6}}}, {"quantity": "the threshold at 0 K of dissociative ionisation, in eV", "methods_and_checks": ["A threshold is the least energy that an electron has to bring for the parts at rest, with no barrier or resonance calculated, and a negative one means that the step gives out energy. Single points in PySCF, in a triple-zeta basis with diffuse functions (quadruple zeta for CCSD(T)), on ωB97X-D3(BJ) structures, with a shared spin–orbit shift and, unless the value is vertical, zero-point energy. A member may never have been made. Each ion has the lowest form that any start reached. Other isomers weren't searched for, and may lie lower. The check that follows covers only the members that are marked as within it. On 16 measured thresholds of dissociative ionisation (of halomethanes, three hydrides and three carbonyls), ωB97M-V is off by a mean of 0.25 eV (2.1%), which passes the limit of 3% that was set beforehand, as do its trends."], "members": [{"member": "e⁻ + Hf(NMe2)(OH) → Hf(OH)⁺ + NMe2 + 2 e⁻", "note": "In ωB97M-V, Hf(OH)⁺ is a mixture of spins (⟨S²⟩ is 0.22, against 0.00 for a pure singlet), and no energy is corrected for that.", "ωB97M-V": 10.27, "PBE0-D3(BJ)": 10.23, "r²SCAN-D4": 10.01, "B2GP-PLYP-D3(BJ)": 10.48, "CCSD(T)": 10.48}, {"member": "e⁻ + Hf(NMe2)2(OH) → Hf(NMe2)(OH)⁺ + NMe2 + 2 e⁻", "ωB97M-V": 9.8, "PBE0-D3(BJ)": 9.66, "r²SCAN-D4": 9.66, "B2GP-PLYP-D3(BJ)": 9.8}, {"member": "e⁻ + Hf(NMe2)3(OH) → Hf(NMe2)2(OH)⁺ + NMe2 + 2 e⁻", "ωB97M-V": 9.67, "PBE0-D3(BJ)": 9.48, "r²SCAN-D4": 9.42, "B2GP-PLYP-D3(BJ)": 9.68}], "agreement": {"margin": 0.05, "all methods": {"on_each_member's_sign": {"agree": 3, "disagree": 0}, "on_each_pair's_order": {"agree": 3, "disagree": 0}}, "PBE0-D3(BJ) against ωB97M-V": {"on_each_member's_sign": {"agree": 3, "disagree": 0}, "on_each_pair's_order": {"agree": 3, "disagree": 0}, "mean_difference": -0.123, "mean_absolute_difference_as_percent_of_the_mean_size": 1.2, "mean_absolute_difference_in_changes_between_members_as_percent_of_their_mean_size": 25.0}, "r²SCAN-D4 against ωB97M-V": {"on_each_member's_sign": {"agree": 3, "disagree": 0}, "on_each_pair's_order": {"agree": 3, "disagree": 0}, "mean_difference": -0.217, "mean_absolute_difference_as_percent_of_the_mean_size": 2.2, "mean_absolute_difference_in_changes_between_members_as_percent_of_their_mean_size": 20.0}, "B2GP-PLYP-D3(BJ) against ωB97M-V": {"on_each_member's_sign": {"agree": 3, "disagree": 0}, "on_each_pair's_order": {"agree": 3, "disagree": 0}, "mean_difference": 0.0733, "mean_absolute_difference_as_percent_of_the_mean_size": 0.7, "mean_absolute_difference_in_changes_between_members_as_percent_of_their_mean_size": 35.0}}}, {"quantity": "the threshold at 0 K of dissociative attachment, with the electron on what remains, in eV", "methods_and_checks": ["A threshold is the least energy that an electron has to bring for the parts at rest, with no barrier or resonance calculated, and a negative one means that the step gives out energy. Single points in PySCF, in a triple-zeta basis with diffuse functions (quadruple zeta for CCSD(T)), on ωB97X-D3(BJ) structures, with a shared spin–orbit shift and, unless the value is vertical, zero-point energy. A member may never have been made. Each ion has the lowest form that any start reached. Other isomers weren't searched for, and may lie lower. Thresholds of attachment aren't checked against measurements."], "members": [{"member": "e⁻ + Hf(NMe2)(OH) → Hf(OH)⁻ + NMe2", "note": "In ωB97M-V, Hf(OH)⁻ slid away from the electronic state that it started in.", "ωB97M-V": 4.0, "PBE0-D3(BJ)": 3.72, "r²SCAN-D4": 3.44, "B2GP-PLYP-D3(BJ)": 4.16, "CCSD(T)": 4.03}, {"member": "e⁻ + Hf(NMe2)2(OH) → Hf(NMe2)(OH)⁻ + NMe2", "ωB97M-V": 3.58, "PBE0-D3(BJ)": 3.53, "r²SCAN-D4": 3.56, "B2GP-PLYP-D3(BJ)": 3.71}, {"member": "e⁻ + Hf(NMe2)3(OH) → Hf(NMe2)2(OH)⁻ + NMe2", "ωB97M-V": 3.86, "PBE0-D3(BJ)": 3.69, "r²SCAN-D4": 3.64, "B2GP-PLYP-D3(BJ)": 3.87}], "agreement": {"margin": 0.05, "all methods": {"on_each_member's_sign": {"agree": 3, "disagree": 0}, "on_each_pair's_order": {"agree": 1, "disagree": 2}}, "PBE0-D3(BJ) against ωB97M-V": {"on_each_member's_sign": {"agree": 3, "disagree": 0}, "on_each_pair's_order": {"agree": 2, "disagree": 0, "too_close_to_tell": 1}, "mean_difference": -0.167, "mean_absolute_difference_as_percent_of_the_mean_size": 4.4, "mean_absolute_difference_in_changes_between_members_as_percent_of_their_mean_size": 54.8}, "r²SCAN-D4 against ωB97M-V": {"on_each_member's_sign": {"agree": 3, "disagree": 0}, "on_each_pair's_order": {"agree": 1, "disagree": 2}, "mean_difference": -0.267, "mean_absolute_difference_as_percent_of_the_mean_size": 7.0, "mean_absolute_difference_in_changes_between_members_as_percent_of_their_mean_size": 128.6}, "B2GP-PLYP-D3(BJ) against ωB97M-V": {"on_each_member's_sign": {"agree": 3, "disagree": 0}, "on_each_pair's_order": {"agree": 3, "disagree": 0}, "mean_difference": 0.1, "mean_absolute_difference_as_percent_of_the_mean_size": 2.6, "mean_absolute_difference_in_changes_between_members_as_percent_of_their_mean_size": 35.7}}}]}